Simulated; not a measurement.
{"formula": "La3BiO7", "space_group": "Cmcm", "property": "orbital make-up of the electronic states", "method": {"name": "r²SCAN, with Löwdin's projections of the states", "program": "our DFT code", "known_error": "In our tests on 61 crystals, our DFT code and VASP agreed within 0.05 eV on a centre and 1 point on a share nine times in ten, but another choice of orbitals often changes a share by 10 to 60% of itself, and typically moves a centre by 0.1 eV, or by 0.3 for an early metal's d and 0.7 for a metal's p."}, "notes": ["Our DFT code projects the states on free atoms' orbitals, made orthogonal by Löwdin's method, and our own script averages over energy, so counts and shares are approximate.", "A shell's centre is the mean energy of the middle 80% of its filled states, over all its element's atoms, and its marks are the means around their 10% and 90% points. Its count includes its share of the bonds, so a formally empty shell has one too.", "What a shell has below the lowest energy that is counted, as in the 2s bands of N, O and F, is left out, so its count can be short.", "Energies are from the valence-band top, and states are counted down to −12 eV, or −17 for Bi 6s. A shell may have gaps between its marks, so its centre is a mean and needn't be a level. Weight in a distant band can pull a mark far out, and the centre too.", "The shares of the highest filled and the lowest empty state are means over any states that are degenerate with them. Those within 0.3 eV can differ, since a flatter band nearby can outweigh that state.", "The rest of the states lies in shells that aren't named, such as most elements' outer s, or in no orbital, as between the atoms. Most metals' empty p shells aren't projected on, so their neighbours' counts and shares take in part of that weight.", "The d shell of La is wide enough to take in part of the neighbours' states, so its weight in the filled states can be too high.", "The f shell of La is empty in the free atom, so its count is mixed in from other states, and its weight in the filled states depends much on the projection.", "r²SCAN puts the empty f levels of La too low, so their share of the lowest empty states can be too high.", "These states are calculated without spin–orbit coupling, which would split Bi 6p.", "The remaining notes are on the crystal's structure and ground state.", "The gap in r²SCAN is typically 20 to 30% too narrow, by our tests."], "structure": {"cell": {"a": 11.244, "b": 7.741, "c": 7.941}, "sites": [["La", "4a", 0, 0, 0], ["La", "8g", 0.229, 0.2903, 0.25], ["Bi", "4b", 0, 0.5, 0], ["O", "4c", 0, 0.4086, 0.25], ["O", "8g", 0.1312, 0.021, 0.25], ["O", "16h", 0.1284, 0.3075, 0.535]], "relaxed_in": "r²SCAN", "starting_structure": "a guess, made by putting other elements into another crystal's structure, and relaxing or resizing it with learned potentials"}, "values": {"filled_shells": {"La 5d": {"electrons_per_atom": 1.1, "centre_eV": -1.99, "lower_mark_eV": -3.4, "upper_mark_eV": -0.9}, "La 4f": {"electrons_per_atom": 0.2, "centre_eV": -1.04, "lower_mark_eV": -2.4, "upper_mark_eV": -0.3}, "Bi 6s": {"electrons_per_atom": 1.0, "centre_eV": -8.6, "lower_mark_eV": -10.3, "upper_mark_eV": -7.0}, "Bi 6p": {"electrons_per_atom": 1.1, "centre_eV": -3.88, "lower_mark_eV": -5.0, "upper_mark_eV": -2.7}, "O 2p": {"electrons_per_atom": 4.8, "centre_eV": -1.61, "lower_mark_eV": -3.6, "upper_mark_eV": -0.5}}, "shares_within_0.3_eV_of_the_valence_band_top_percent": {"O 2p": 87, "La 4f": 5, "La 5d": 2, "the rest": 5}, "shares_within_0.3_eV_of_the_conduction_band_bottom_percent": {"O 2p": 49, "Bi 6s": 27, "La 5d": 7, "La 4f": 3, "the rest": 14}, "shares_of_the_highest_filled_state_percent": {"O 2p": 90, "La 4f": 5, "La 5d": 1, "the rest": 5}, "shares_of_the_lowest_empty_state_percent": {"O 2p": 47, "Bi 6s": 25, "La 5d": 7, "La 4f": 3, "the rest": 18}}, "ground_state": {"method": "r²SCAN", "program": "our DFT code", "energy_above_hull_meV_per_atom": 10, "magnetic_order": "none"}, "notes_on_the_results": {"notes": ["The remaining notes are on the crystal's structure and ground state.", "The crystal lies 10 meV per atom above another structure of this formula, one from Alexandria in space group Cmcm too but with its atoms arranged differently."]}, "run_times": {"this_property": ["Our DFT code, r²SCAN single point with density of states (22 atoms, 4×4×4 k-mesh, 567-point k-mesh for the density of states): 39 s on 16 vCPUs (AMD EPYC)."]}}